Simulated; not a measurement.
{"material": "amorphous SiO₂/largely crystalline HfO₂ with an oxide layer of 75% Dy and 25% Al", "family": "dipole layers between amorphous silica and largely crystalline hafnia", "design": {"dopant": "Dy", "codopant": "Al", "share": 25}, "added_cations_1e14_per_cm2": {"Al": 1.81, "Dy": 5.44}, "method": "Learned potentials made this structure. NEP89 quenched the two films, and PET-MAD relaxed them, and then, with every mass set to 25 u, melted the middle of the stack at 5000 K, held it at 3200 K for 4.5 ps, cooled it to 1400 K in 9 ps and then to 100 K, and relaxed it. r²SCAN in our DFT code at 500 eV (PAW, Γ point, dipole correction) then relaxed it for up to 12 steps, towards 0.12 eV/Å. Atoms tagged 0 stayed where the potentials put them, and those tagged 2 moved as one body. The undoped stacks' and crystalline oxides' values were calculated beforehand in our DFT code, with the same PAW files. A threshold shift is the vacuum step of a blank, which is the same stack with a layer of HfO₂, less this stack's. The learned potential is poor for open 4f shells, so it melted Y in place of Dy, and only the DFT relaxation tells the two apart. There Dy is trivalent, with its 4f electrons held in the core, so their levels are left out of the gap.", "check_against_measurements": "This method missed its check: for six elements, differences between mean shifts were 0.32 V off, where 0.25 was allowed and predicting no change gives 0.44. That supports a large change's direction, and not its size. The other quantities are unchecked. Measured with Al alone, in other stacks: +40 mV for each 10¹⁴/cm² (Suarez-Segovia et al., IEEE Electron Device Letters), and +0.12 V for 0.56 nm of its oxide (Zheng et al., IEEE Transactions on Electron Devices, 2022). Measured with Dy alone, in other stacks: about −0.25 V from a 1 nm cap, of which an unknown share reached the interface (Van Elshocht et al., Journal of Vacuum Science and Technology B 27, 209, 2009).", "limits": "There is no silicon channel, gate metal or fixed charge, and the layer was put at the interface by hand. The potentials have no explicit long-range electrostatics. PET-MAD's energies favour large dipoles more than r²SCAN's do, so it probably exaggerates differences between layers. The slab's free faces can set its gap. The melt's height is fixed by an assumed volume for each oxide, which the added thickness mostly repeats.", "note": "This is one small glass. Its step scatters from glass to glass by 0.6 to 1.2 V, depending on the layer, so only the mean of many is a prediction. A state's shares are as our DFT code divides it among the atoms, and another division would give other shares.", "caution": "Some of these results are doubtful; see the notes after them.", "zero_of_the_shifts": "The blank only adds HfO₂ to HfO₂, which should shift nothing, yet its vacuum step lies 0.26 ± 0.05 V from that of the stack with no layer, for an unknown cause. So the zero of these shifts is unsure by about that much, and those from the blank were mostly more negative than the measured ones.", "threshold_shift_of_all_cells_V": {"mean": -0.287, "standard_error": 0.082, "cells": 128, "mean_from_the_stack_with_no_layer": -0.023}, "r2SCAN": {"vacuum_step_hafnia_less_silica_eV": -1.067, "slab_gap_eV": 4.539, "highest_filled_state_shares": {"O": 0.95, "Si": 0.0, "Hf": 0.05, "Al": 0.0, "Dy": 0.0}, "lowest_empty_state_shares": {"O": 0.39, "Si": 0.0, "Hf": 0.61, "Al": 0.0, "Dy": 0.0}, "threshold_shift_V": 0.271, "largest_force_left_eV_per_angstrom": 0.755, "dopants": {"Al": {"effective_coordination_number": 3.95, "oxygen_bond_angstrom": 1.774, "share_of_its_oxygens_on_Si": 0.38, "share_of_its_oxygens_on_Hf": 0.62}, "Dy": {"effective_coordination_number": 5.16, "oxygen_bond_angstrom": 2.251, "share_of_its_oxygens_on_Si": 0.57, "share_of_its_oxygens_on_Hf": 0.43}}, "Si_O_Si_bridges": 40, "oxygens_on_one_Si": 16, "O_O_bonds": 0}, "structure_from_the_learned_potentials": {"cell_angstrom": [10.5, 10.5, 29.0], "elements": "O Si O O Si O O O Si O O O Si Si O O Si O O Si Si Si O O O O O O O Si Si O O Si O Si Si O Si O O O O O O O Si O O Si O Si O Si O Si O O O Si O O O Si O O Si Si O O O O O O Hf O O Hf O Hf O Hf O O Hf O O O O O O Hf O O Hf Hf O O Hf O Hf O O O O O O Hf Hf Hf O Hf O Hf Hf O Hf O O O O Hf O O O Hf Hf O O Hf O O O Hf O O Hf O O O Hf O O O O Al Al O Dy Dy O O O Dy Dy O Dy O O O Dy O O O", "tags": "11101001111001111000000001101101110011010000100011111010011010010000101122212222121121212211212111112211211111222112112211221221122212111222122111111111111111111111", "positions_angstrom": [[2.448, 2.702, 15.231], [9.451, 10.188, 16.5], [5.973, 6.135, 9.207], [5.727, 4.44, 7.414], [6.121, 0.89, 11.908], [9.86, 3.636, 6.014], [4.069, 10.345, 7.753], [7.37, 7.976, 10.506], [0.29, 6.475, 14.091], [6.853, 3.754, 9.71], [2.241, 10.025, 14.844], [3.89, 1.062, 5.41], [5.192, 7.603, 6.198], [3.439, 1.692, 11.562], [0.864, 4.925, 10.177], [3.196, 5.844, 9.303], [1.578, 6.116, 9.388], [2.062, 2.992, 5.763], [9.553, 6.292, 6.172], [6.739, 4.906, 8.571], [4.602, 10.347, 6.207], [10.162, 10.208, 6.64], [0.714, 2.523, 7.95], [4.682, 3.587, 5.326], [3.867, 2.398, 7.669], [8.431, 9.754, 15.327], [1.591, 5.444, 14.12], [0.279, 1.008, 5.843], [8.727, 2.095, 8.988], [8.452, 8.647, 9.489], [3.622, 2.554, 6.049], [1.364, 7.489, 10.246], [2.367, 2.8, 12.055], [5.935, 8.393, 11.167], [6.201, 0.14, 6.375], [4.479, 6.776, 9.042], [1.461, 8.056, 11.756], [0.252, 1.327, 10.504], [4.22, 1.172, 8.695], [3.28, 1.232, 9.996], [7.399, 4.626, 5.438], [4.439, 8.884, 5.5], [8.222, 4.952, 7.885], [5.248, 6.187, 5.403], [5.853, 1.433, 9.05], [1.017, 6.368, 7.879], [5.783, 4.693, 5.821], [9.318, 7.638, 8.508], [0.321, 7.301, 12.703], [9.498, 4.006, 14.59], [9.799, 0.482, 12.874], [10.252, 0.003, 11.413], [9.062, 7.594, 18.214], [8.778, 4.847, 6.338], [3.155, 0.526, 12.626], [7.301, 9.563, 6.878], [8.658, 9.953, 6.099], [9.599, 5.397, 13.723], [1.09, 9.625, 11.673], [10.303, 7.266, 7.263], [7.42, 1.531, 11.154], [10.142, 0.188, 8.194], [4.367, 7.405, 7.568], [7.22, 2.174, 9.642], [7.586, 9.566, 8.48], [0.325, 8.695, 6.61], [10.347, 1.604, 8.961], [0.586, 2.57, 6.335], [10.256, 2.95, 13.589], [6.732, 8.081, 6.475], [9.288, 9.576, 10.516], [4.675, 7.873, 10.252], [8.834, 9.426, 21.66], [5.335, 6.704, 21.859], [1.835, 8.178, 23.245], [7.114, 8.084, 19.851], [3.576, 1.782, 23.668], [0.081, 0.341, 22.138], [5.328, 4.174, 21.662], [0.081, 5.59, 22.145], [6.897, 6.426, 16.044], [5.337, 8.177, 23.249], [3.508, 5.402, 20.01], [2.349, 0.018, 17.791], [7.082, 0.34, 22.146], [5.972, 8.274, 17.666], [7.08, 1.779, 23.674], [5.346, 0.432, 18.179], [0.085, 9.473, 23.612], [1.832, 6.703, 21.857], [6.424, 0.513, 13.446], [8.645, 4.051, 19.51], [1.831, 1.454, 21.853], [8.568, 10.366, 17.859], [8.829, 2.926, 23.25], [4.295, 7.207, 17.024], [3.614, 0.194, 20.035], [7.175, 1.954, 16.353], [7.144, 1.431, 18.224], [4.74, 8.32, 15.378], [1.829, 2.926, 23.246], [7.088, 9.473, 23.622], [3.753, 8.257, 18.989], [0.012, 4.928, 19.917], [3.584, 7.034, 23.668], [5.369, 5.684, 18.111], [1.639, 2.786, 17.962], [5.202, 4.208, 19.519], [1.976, 9.387, 19.561], [2.249, 4.502, 15.846], [0.081, 1.779, 23.67], [3.582, 5.59, 22.144], [8.834, 6.704, 21.858], [3.608, 1.569, 18.381], [1.906, 4.304, 19.47], [8.831, 1.457, 21.856], [0.465, 7.098, 17.511], [0.929, 7.774, 19.296], [3.587, 9.476, 23.62], [0.086, 7.031, 23.673], [3.482, 2.912, 19.819], [8.834, 9.232, 19.587], [5.34, 9.424, 21.664], [5.332, 1.453, 21.86], [7.073, 5.413, 20.038], [8.836, 8.177, 23.246], [7.082, 5.589, 22.147], [4.008, 5.373, 15.947], [0.208, 9.248, 16.862], [3.582, 0.34, 22.143], [7.072, 4.222, 23.623], [1.838, 9.425, 21.659], [6.907, 2.888, 19.593], [5.329, 2.928, 23.248], [7.249, 0.1, 19.975], [0.11, 10.309, 19.986], [5.43, 9.286, 19.443], [8.823, 4.176, 21.665], [7.086, 7.03, 23.674], [1.829, 4.175, 21.663], [7.205, 6.702, 18.268], [0.074, 4.222, 23.619], [3.578, 4.225, 23.62], [8.052, 4.848, 17.763], [2.331, 7.831, 16.774], [0.021, 2.536, 17.176], [1.921, 9.507, 16.419], [7.946, 3.643, 14.666], [3.929, 9.202, 13.54], [1.457, 1.304, 13.886], [5.625, 10.019, 11.179], [9.28, 2.472, 18.421], [1.607, 5.394, 17.67], [8.188, 1.356, 14.341], [6.374, 4.25, 16.287], [10.455, 7.067, 15.505], [0.919, 4.303, 12.154], [10.372, 3.929, 15.996], [2.838, 7.798, 12.483], [5.002, 2.075, 11.766], [6.836, 8.15, 14.866], [4.98, 3.034, 17.759], [10.134, 1.144, 16.047], [5.93, 8.041, 12.764]]}, "structure_after_r2SCAN": {"cell_angstrom": [10.5, 10.5, 29.0], "elements": "O Si O O Si O O O Si O O O Si Si O O Si O O Si Si Si O O O O O O O Si Si O O Si O Si Si O Si O O O O O O O Si O O Si O Si O Si O Si O O O Si O O O Si O O Si Si O O O O O O Hf O O Hf O Hf O Hf O O Hf O O O O O O Hf O O Hf Hf O O Hf O Hf O O O O O O Hf Hf Hf O Hf O Hf Hf O Hf O O O O Hf O O O Hf Hf O O Hf O O O Hf O O Hf O O O Hf O O O O Al Al O Dy Dy O O O Dy Dy O Dy O O O Dy O O O", "tags": "11101001111001111000000001101101110011010000100011111010011010010000101122212222121121212211212111112211211111222112112211221221122212111222122111111111111111111111", "positions_angstrom": [[2.43, 2.611, 15.231], [9.607, 9.888, 16.293], [5.971, 6.13, 9.206], [5.727, 4.44, 7.414], [6.157, 0.841, 11.896], [9.86, 3.636, 6.014], [4.069, 10.345, 7.753], [7.4, 7.922, 10.468], [0.442, 6.172, 13.817], [6.866, 3.759, 9.716], [2.294, 9.795, 14.721], [3.89, 1.062, 5.41], [5.192, 7.603, 6.198], [3.462, 1.571, 11.574], [0.937, 4.608, 9.922], [3.21, 5.829, 9.285], [1.577, 5.942, 9.341], [2.062, 2.992, 5.763], [9.553, 6.292, 6.172], [6.739, 4.906, 8.571], [4.602, 10.347, 6.207], [10.162, 10.208, 6.64], [0.714, 2.523, 7.95], [4.682, 3.587, 5.326], [3.867, 2.398, 7.669], [8.551, 9.525, 15.134], [1.654, 5.085, 13.501], [0.279, 1.008, 5.843], [8.738, 2.105, 9.001], [8.46, 8.641, 9.473], [3.622, 2.554, 6.049], [1.198, 7.161, 10.332], [2.364, 2.625, 12.098], [5.976, 8.361, 11.124], [6.201, 0.14, 6.375], [4.479, 6.776, 9.042], [1.441, 7.923, 11.718], [0.264, 1.343, 10.513], [4.22, 1.172, 8.695], [3.287, 1.19, 9.992], [7.399, 4.626, 5.438], [4.439, 8.884, 5.5], [8.222, 4.952, 7.885], [5.248, 6.187, 5.403], [5.855, 1.445, 9.049], [1.017, 6.368, 7.879], [5.783, 4.693, 5.821], [9.318, 7.638, 8.508], [0.297, 7.371, 12.784], [9.499, 3.825, 14.485], [10.018, 0.269, 12.846], [10.366, -0.099, 11.34], [9.235, 7.263, 18.053], [8.778, 4.847, 6.338], [3.196, 0.367, 12.586], [7.301, 9.563, 6.878], [8.658, 9.953, 6.099], [9.633, 5.204, 13.578], [1.193, 9.485, 11.369], [10.303, 7.266, 7.263], [7.438, 1.542, 11.157], [10.142, 0.188, 8.194], [4.367, 7.405, 7.568], [7.221, 2.175, 9.647], [7.586, 9.566, 8.48], [0.325, 8.695, 6.61], [10.347, 1.604, 8.961], [0.586, 2.57, 6.335], [10.155, 2.685, 13.506], [6.732, 8.081, 6.475], [9.275, 9.592, 10.489], [4.683, 7.883, 10.232], [9.005, 9.122, 21.449], [5.506, 6.399, 21.648], [2.007, 7.874, 23.034], [7.26, 7.804, 19.638], [3.748, 1.478, 23.458], [0.253, 0.037, 21.928], [5.499, 3.87, 21.451], [0.253, 5.286, 21.934], [7.021, 6.195, 15.843], [5.508, 7.873, 23.038], [3.672, 5.092, 19.799], [2.468, -0.288, 17.606], [7.254, 0.035, 21.935], [6.152, 8.031, 17.43], [7.252, 1.475, 23.463], [5.508, 0.178, 17.98], [0.256, 9.169, 23.401], [2.004, 6.399, 21.646], [6.481, 0.428, 13.406], [8.788, 3.78, 19.284], [2.003, 1.15, 21.642], [8.744, 10.059, 17.662], [9.0, 2.622, 23.039], [4.415, 6.954, 16.891], [3.779, -0.108, 19.828], [7.343, 1.681, 16.179], [7.338, 1.156, 18.04], [4.756, 8.132, 15.279], [2.0, 2.621, 23.035], [7.259, 9.169, 23.411], [3.952, 7.964, 18.809], [0.169, 4.662, 19.663], [3.756, 6.729, 23.458], [5.511, 5.413, 17.893], [1.712, 2.369, 17.97], [5.355, 3.916, 19.304], [2.15, 9.096, 19.367], [2.271, 4.502, 15.476], [0.252, 1.474, 23.459], [3.754, 5.286, 21.933], [9.005, 6.4, 21.647], [3.743, 1.297, 18.181], [2.07, 3.961, 19.281], [9.003, 1.152, 21.645], [0.639, 6.722, 17.438], [1.145, 7.443, 19.158], [3.758, 9.171, 23.409], [0.257, 6.727, 23.462], [3.693, 2.598, 19.651], [8.992, 8.929, 19.391], [5.511, 9.12, 21.453], [5.504, 1.148, 21.649], [7.234, 5.136, 19.825], [9.007, 7.873, 23.035], [7.253, 5.285, 21.936], [4.087, 5.204, 15.688], [0.296, 8.834, 16.581], [3.753, 0.036, 21.932], [7.244, 3.917, 23.412], [2.01, 9.12, 21.448], [7.056, 2.611, 19.39], [5.5, 2.623, 23.037], [7.424, -0.187, 19.769], [0.274, 9.99, 19.769], [5.602, 9.031, 19.232], [8.994, 3.872, 21.454], [7.258, 6.725, 23.463], [2.0, 3.87, 21.452], [7.351, 6.425, 18.06], [0.246, 3.917, 23.408], [3.749, 3.92, 23.409], [8.161, 4.562, 17.541], [2.463, 7.553, 16.703], [0.186, 2.264, 17.012], [2.019, 9.185, 16.263], [7.944, 3.48, 14.517], [3.968, 9.03, 13.453], [1.511, 1.14, 13.905], [5.709, 9.987, 11.112], [9.4, 2.181, 18.221], [1.82, 5.02, 17.467], [8.319, 1.171, 14.224], [6.429, 4.025, 16.083], [11.065, 6.36, 15.4], [0.691, 3.823, 11.841], [10.402, 3.673, 15.857], [2.831, 7.657, 12.411], [5.009, 1.999, 11.784], [6.86, 8.008, 14.827], [5.09, 2.782, 17.544], [10.337, 0.838, 15.892], [5.956, 7.972, 12.703]]}, "notes_on_the_results": {"known_limit": "Where our DFT code holds a lanthanide's 4f shell in the core, it uses pslibrary's PAW files with an added f projector. That projector was set by agreement with VASP, so a repeat in VASP isn't wholly independent. "}, "run_times": ["melt and quench of 2 cells with the learned potential PET-MAD, 64 runs (164 atoms): 2,226 to 5,604 s each on 4 vCPUs (AMD EPYC, Intel Xeon).", "r²SCAN relaxation in our DFT code, 128 runs (164 atoms): 126 to 999 s each on 16 vCPUs (AMD EPYC, Intel Xeon).", "HSE06 single point in our DFT code, 4 runs (164 atoms): 630 to 1,630 s each on 16 vCPUs (AMD EPYC, Intel Xeon)."]}